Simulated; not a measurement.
{"formula": "LiTiV2O6", "space_group": "P1", "property": "magnetic ground state among collinear orders", "method": {"name": "r²SCAN+U (U = 1.4 eV on Ti and 1 eV on V)", "program": "dft", "known_error": "On oxides and halides with a U in our tests, it told rightly whether a magnet has a net moment or is an antiferromagnet in 158 of 184, missed measured ordered moments by 0.3 μB on average, and gave an order to 10 of 11 that really have none. Its competing phases and elements may have used any of our builds. Put on one zero, their energies agreed within 0.13 meV per atom in nine of ten, but about one magnetic run in fifty ended in another state."}, "notes": ["The moments are spins alone, and a site's is that within a sphere whose radius is about 0.4 of its atom's shortest bond.", "A label such as V1 counts that element's sites, in the structure's order.", "In our tests on oxides, the gap in r²SCAN with a U missed measured ones by 0.5 eV on average, and was about as often too wide as too narrow."], "caution": "Some of these results are doubtful; see the notes after them.", "structure": {"cell": {"a": 4.962, "b": 4.988, "c": 5.383, "alpha": 62.99, "beta": 63.1, "gamma": 60.96}, "sites": [["Li", "1a", 0, 0, 0], ["Ti", "1a", 0.491, 0.5176, 0.4861], ["V", "1a", 0.2051, 0.2129, 0.3596], ["V", "1a", 0.7016, 0.7143, 0.8728], ["O", "1a", 0.1083, 0.8093, 0.6517], ["O", "1a", 0.3307, 0.5828, 0.1664], ["O", "1a", 0.4198, 0.1282, 0.6441], ["O", "1a", 0.5787, 0.926, 0.1684], ["O", "1a", 0.7936, 0.4452, 0.6485], ["O", "1a", 0.9334, 0.3268, 0.1727]], "relaxed_in": "r²SCAN+U (U = 1.4 eV on Ti and 1 eV on V)", "starting_structure": "a calculated one from the Alexandria database"}, "values": {"magnetic_order": "ferromagnetic", "kind_of_order_is_decided_in_this_method": true, "net_moment_μB_per_formula_unit": 3.0, "magnetisation_T": 0.35, "site_moments_μB": {"Ti": 0.05, "V1": 0.82, "V2": 1.47, "O6": -0.06}, "list_of_orders": [{"order": "parallel spins", "energy_meV_per_magnetic_atom": 0}, {"order": "spins opposed in 1/3 of the V1–V2 pairs at 3.65 Å, none at 3.69 Å, none at 3.72 Å and all at 3.75 Å", "energy_meV_per_magnetic_atom": 6.1}, {"order": "spins opposed in none of the V1–V2 pairs at 3.65 Å, all at 3.69 Å, all at 3.72 Å and all at 3.75 Å", "energy_meV_per_magnetic_atom": 7.9}, {"order": "spins opposed in 1/3 of the V1–V2 pairs at 3.65 Å, all at 3.69 Å, none at 3.72 Å and none at 3.75 Å", "energy_meV_per_magnetic_atom": 13.0}, {"order": "spins opposed in all of the V1–V2 pairs at 3.65 Å, none at 3.69 Å, none at 3.72 Å and none at 3.75 Å", "energy_meV_per_magnetic_atom": 26}]}, "ground_state": {"method": "r²SCAN+U", "program": "dft", "energy_above_hull_meV_per_atom": 31}, "notes_on_the_results": {"notes": ["By their coarse meshes of k-points, the list's energies can be several meV off.", "The pairs that O bridges at over 140° are V–O–V at 3.65 Å (140 to 142°).", "This is the lowest state found from 17 collinear starts. The list's distances and energies, per V, are from rougher runs with fewer k-points, on the structure relaxed from parallel spins. With the two compared states relaxed and with the full k-points, the best other state lies 5.7 meV per V higher. The list leaves out further states, from +13.8 up.", "The electrons with a U may settle in several states, and this is the lowest that a search found in this cell."]}}